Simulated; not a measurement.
{"formula": "FeGeO3", "space_group": "C2/c", "property": "orbital make-up of the electronic states", "method": {"name": "r²SCAN+U (U = 2.5 eV on Fe), with Löwdin's projections of the states", "program": "our DFT code", "known_error": "In our tests on eleven compounds of Cr to Ni, VASP's U, which acts on other orbitals than our DFT code's, gave the d states 1 to 9 points more of the valence edge, in one made the lowest empty state another band's, and moved the d states' centre up by up to 0.4 eV and the anion's p down by up to 0.6 in the five where those were compared, while another choice of orbitals often changes a share by 10 to 60% of itself."}, "notes": ["Our DFT code projects the states on free atoms' orbitals, made orthogonal by Löwdin's method, and our own script averages over energy, so counts and shares are approximate.", "A shell's centre is the mean energy of the middle 80% of its filled states, over all its element's atoms, and its marks are the means around their 10% and 90% points. Its count includes its share of the bonds, so a formally empty shell has one too.", "What a shell has below the lowest energy that is counted, as in the 2s bands of N, O and F, is left out, so its count can be short.", "Energies are from the valence-band top, and states are counted down to −12 eV, or −17 for Ge 4s. A shell may have gaps between its marks, so its centre is a mean and needn't be a level. Weight in a distant band can pull a mark far out, and the centre too.", "The U lowers the filled states of the shell that it acts on and raises the empty ones, so these figures depend on its size.", "The shares of the highest filled and the lowest empty state are means over any states that are degenerate with them. Those within 0.3 eV can differ, since a flatter band nearby can outweigh that state.", "The remaining notes are on the crystal's structure and ground state.", "In our tests on oxides, the gap in r²SCAN with a U missed measured ones by 0.5 eV on average, and was about as often too wide as too narrow.", "r²SCAN+U can choose the wrong magnetic order, or give one to a crystal that really has none."], "caution": "Some of these results are doubtful; see the notes after them.", "structure": {"cell": {"a": 9.823, "b": 9.163, "c": 5.211, "beta": 101.79}, "sites": [["Fe", "4e", 0, 0.0914, 0.25], ["Fe", "4e", 0, 0.7294, 0.25], ["Ge", "8f", 0.1994, 0.4078, 0.2834], ["O", "8f", 0.1159, 0.2596, 0.1186], ["O", "8f", 0.1195, 0.09, 0.6415], ["O", "8f", 0.1413, 0.4346, 0.5851]], "relaxed_in": "r²SCAN+U (U = 2.5 eV on Fe)", "starting_structure": "a measured one from the Crystallography Open Database"}, "values": {"filled_shells": {"Fe 3d": {"electrons_per_atom": 6.2, "centre_eV": -3.47, "lower_mark_eV": -6.3, "upper_mark_eV": -0.5}, "Ge 4s": {"electrons_per_atom": 0.5, "centre_eV": -9.5, "lower_mark_eV": -10.4, "upper_mark_eV": -6.6}, "Ge 4p": {"electrons_per_atom": 1.0, "centre_eV": -6.42, "lower_mark_eV": -8.0, "upper_mark_eV": -3.8}, "O 2p": {"electrons_per_atom": 5.1, "centre_eV": -4.78, "lower_mark_eV": -7.9, "upper_mark_eV": -2.4}}, "shares_within_0.3_eV_of_the_valence_band_top_percent": {"Fe 3d": 92, "O 2p": 6, "Ge 4s": 1, "the rest": 1}, "shares_within_0.3_eV_of_the_conduction_band_bottom_percent": {"Ge 4s": 29, "O 2p": 12, "Fe 3d": 3, "Ge 4p": 1, "the rest": 55}, "shares_of_the_highest_filled_state_percent": {"Fe 3d": 92, "O 2p": 6, "the rest": 1}, "shares_of_the_lowest_empty_state_percent": {"Ge 4s": 28, "O 2p": 9, "Fe 3d": 3, "Ge 4p": 1, "the rest": 59}}, "ground_state": {"method": "r²SCAN+U", "program": "our DFT code", "energy_above_hull_meV_per_atom": 8, "magnetic_order": "antiferromagnetic"}, "notes_on_the_results": {"notes": ["The rest of the states lies in shells that aren't named, such as most elements' outer s, or in no orbital, as between the atoms. At the conduction-band bottom it is so large that the named shells are a poor description. Most metals' empty p shells aren't projected on, so their neighbours' counts and shares take in part of that weight.", "The remaining notes are on the crystal's structure and ground state.", "The electrons with a U may settle in several states, and this is the lowest that a search found in this cell."]}, "run_times": {"this_property": ["Our DFT code, r²SCAN+U single point with density of states (40 atoms, 45 k-points, 396-point k-mesh for the density of states, spin-polarised): 2.2 min on 16 vCPUs (AMD EPYC)."]}}